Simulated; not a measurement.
{"formula": "Sr2CaWO6", "space_group": "P2_1/c", "property": "formation and cohesive energy", "units": {"formation energy": "eV per atom", "cohesive energy": "eV per atom"}, "notes": ["The measured volume is a single paper's, mostly at room temperature, and other papers' can differ from it by 1 or 2%.", "These energies are for 0 K, without zero-point motion, and without spin–orbit coupling unless their method names it.", "The starting structure is a measured one from the Crystallography Open Database, with 20 atoms in the primitive cell.", "The ground states with a U are in PBE+U (U = 6.2 eV on W).", "A method without structure_from relaxed the crystal itself. Its time sums all of its runs on this crystal, with any search of magnetic orders. A method with structure_from starts from that ground state, whose runs its time leaves out, and so does one with relaxed_again_from, which then relaxes the crystal by its own method. Runs on elements and free atoms, which many crystals share, are mostly left out too. Machines differ, so like runs' times can differ severalfold. K-points are counted before symmetry."], "calculated": {"the local density approximation": [{"method": "LDA", "program": "our DFT code", "notes": ["Its PAW files were made for PBE, and in tests two programs' LDA formation energies typically differed by 0.01 eV per atom, and by 0.02 in oxides."], "values": {"formation energy": -3.172}, "volume_above_measured_percent": -4.4, "vCPU_hours": 0.11, "longest_run": "Our DFT code, LDA single point (20 atoms, 150 k-points): 14 s on 4 vCPUs (AMD EPYC)"}], "GGAs": [{"method": "BLYP", "program": "our DFT code", "values": {"formation energy": -2.968}, "volume_above_measured_percent": 5.6, "vCPU_hours": 0.18, "longest_run": "Our DFT code, BLYP relaxation (20 atoms, 36 k-points, 6 steps): 20 s on 4 vCPUs (Intel Xeon)"}, {"method": "PBE", "program": "VASP 6.6.1", "values": {"formation energy": -2.808}, "volume_above_measured_percent": 2.6}, {"method": "PBE", "program": "our DFT code", "values": {"formation energy": -2.806}, "volume_above_measured_percent": 2.6, "vCPU_hours": 0.12, "longest_run": "Our DFT code, PBE single point (20 atoms, 150 k-points): 16 s on 4 vCPUs (AMD EPYC)"}, {"method": "PBEsol", "program": "our DFT code", "values": {"formation energy": -2.89}, "volume_above_measured_percent": -1.3, "vCPU_hours": 0.13, "longest_run": "Our DFT code, PBEsol relaxation (20 atoms, 36 k-points, 6 steps): 18 s on 4 vCPUs (Intel Xeon)"}, {"method": "PBEsol", "program": "VASP 6.6.1", "values": {"formation energy": -2.896}, "volume_above_measured_percent": -1.2}, {"method": "revPBE", "program": "our DFT code", "values": {"formation energy": -2.647}, "volume_above_measured_percent": 5.1, "vCPU_hours": 0.28, "longest_run": "Our DFT code, revPBE single point with band energies (20 atoms, 36 k-points, bands at 97 k-points): 36 s on 16 vCPUs (Intel Xeon)", "notes_on_the_results": {"notes": ["Its formation energy is from fcc Sr (space group Fm-3m, ferromagnetic in revPBE, unlike the real metal), fcc Ca (space group Fm-3m), bcc W (space group Im-3m) and O₂ molecules."]}}, {"method": "RPBE", "program": "our DFT code", "values": {"formation energy": -2.632}, "volume_above_measured_percent": 5.9, "vCPU_hours": 0.2, "longest_run": "Our DFT code, RPBE relaxation (20 atoms, 36 k-points, 6 steps): 20 s on 4 vCPUs (Intel Xeon)", "notes_on_the_results": {"notes": ["Its formation energy is from fcc Sr (space group Fm-3m, ferromagnetic in RPBE, unlike the real metal), fcc Ca (space group Fm-3m), bcc W (space group Im-3m) and O₂ molecules."]}}], "GGAs with dispersion forces": [{"method": "BEEF-vdW", "program": "VASP 6.6.1", "values": {"formation energy": -2.871}, "volume_above_measured_percent": 3.8}, {"method": "optB86b-vdW", "program": "VASP 6.6.1", "values": {"formation energy": -3.029}, "volume_above_measured_percent": 0.2}, {"method": "optB88-vdW", "program": "VASP 6.6.1", "values": {"formation energy": -3.129}, "volume_above_measured_percent": 1.0}, {"method": "PBE+D3", "program": "our DFT code", "values": {"formation energy": -2.896}, "volume_above_measured_percent": 0.3, "vCPU_hours": 0.14, "longest_run": "Our DFT code, PBE+D3 single point (20 atoms, 150 k-points): 18 s on 4 vCPUs (AMD EPYC)"}, {"method": "rev-vdW-DF2", "program": "VASP 6.6.1", "values": {"formation energy": -3.013}, "volume_above_measured_percent": 0.4}, {"method": "revPBE+D3", "program": "our DFT code", "values": {"formation energy": -2.82}, "volume_above_measured_percent": 0.7, "vCPU_hours": 0.12, "longest_run": "Our DFT code, revPBE+D3 single point with band energies (20 atoms, 36 k-points, bands at 57 k-points): 17 s on 4 vCPUs (AMD EPYC)"}, {"method": "rVV10", "program": "VASP 6.6.1", "values": {"formation energy": -3.044}, "volume_above_measured_percent": 2.7}, {"method": "vdW-DF-cx", "program": "VASP 6.6.1", "values": {"formation energy": -2.965}, "volume_above_measured_percent": -0.6}, {"method": "vdW-DF2", "program": "VASP 6.6.1", "values": {"formation energy": -3.196}, "volume_above_measured_percent": 6.5}, {"method": "vdW-DF3-opt2", "program": "VASP 6.6.1", "values": {"formation energy": -3.05}, "volume_above_measured_percent": -0.2}], "meta-GGAs": [{"method": "LAK", "program": "VASP 6.6.1", "values": {"formation energy": -3.083}, "volume_above_measured_percent": 2.1}, {"method": "MS2", "program": "VASP 6.6.1", "values": {"formation energy": -2.86}, "volume_above_measured_percent": 0.0}, {"method": "revTPSS", "program": "VASP 6.6.1", "notes": ["In our tests this functional took one or more elements, which it isn't run on, to energies that seem too low by over 0.1 eV per atom. A compound could do the same."], "values": {"formation energy": -2.827}, "volume_above_measured_percent": 0.7}, {"method": "r²SCAN", "program": "our DFT code", "values": {"formation energy": -3.058, "cohesive energy": 6.13}, "volume_above_measured_percent": 0.2, "vCPU_hours": 0.18, "longest_run": "Our DFT code, r²SCAN single point with band energies (20 atoms, 36 k-points, bands at 97 k-points): 34 s on 4 vCPUs (Intel Xeon 6975P-C)"}, {"method": "r²SCAN", "program": "VASP 6.6.1", "values": {"formation energy": -3.068, "cohesive energy": 6.12}, "volume_above_measured_percent": 0.1}, {"method": "r²SCAN", "program": "ABINIT 10.8.3", "notes": ["With this program's PAW files, the formation energies of some oxides, nitrides and fluorides lay 0.04 to 0.07 eV per atom from another program's in tests."], "values": {"formation energy": -3.051}, "volume_above_measured_percent": 0.2}, {"method": "r²SCAN+D3", "program": "our DFT code", "values": {"formation energy": -3.106}, "volume_above_measured_percent": -0.8, "vCPU_hours": 0.3, "longest_run": "Our DFT code, r²SCAN+D3 single point with band energies (20 atoms, 36 k-points, bands at 97 k-points): 31 s on 16 vCPUs (AMD EPYC)", "notes_on_the_results": {"notes": ["Its formation energy is from fcc Sr (space group Fm-3m, ferromagnetic in r²SCAN+D3, unlike the real metal; the moments lower it by about 8 meV per atom), fcc Ca (space group Fm-3m), bcc W (space group Im-3m) and O₂ molecules."]}}, {"method": "r²SCAN+D4", "program": "our DFT code", "values": {"formation energy": -3.094}, "volume_above_measured_percent": -0.5, "vCPU_hours": 0.33, "longest_run": "Our DFT code, r²SCAN+D4 relaxation (20 atoms, 24 k-points, 4 steps): 21 s on 16 vCPUs (Intel Xeon)", "notes_on_the_results": {"notes": ["Its formation energy is from fcc Sr (space group Fm-3m, ferromagnetic in r²SCAN+D4, unlike the real metal; the moments lower it by about 8 meV per atom), fcc Ca (space group Fm-3m), bcc W (space group Im-3m) and O₂ molecules."]}}, {"method": "r²SCAN+rVV10", "program": "our DFT code", "values": {"formation energy": -3.114, "cohesive energy": 6.27}, "volume_above_measured_percent": -0.9, "vCPU_hours": 0.43, "longest_run": "Our DFT code, r²SCAN+rVV10 single point with band energies (20 atoms, 36 k-points, bands at 97 k-points): 20 s on 16 vCPUs (AMD EPYC)", "notes_on_the_results": {"notes": ["Its formation energy is from fcc Sr (space group Fm-3m, ferromagnetic in r²SCAN+rVV10, unlike the real metal; the moments lower it by about 8 meV per atom), fcc Ca (space group Fm-3m), bcc W (space group Im-3m) and O₂ molecules."]}}, {"method": "SCAN", "program": "VASP 6.6.1", "values": {"formation energy": -3.051}, "volume_above_measured_percent": -0.9, "notes_on_the_results": {"notes": ["Its formation energy is from fcc Sr (space group Fm-3m, ferromagnetic in SCAN, unlike the real metal), fcc Ca (space group Fm-3m), bcc W (space group Im-3m) and O₂ molecules."]}}, {"method": "r²SCAN+rVV10, corrected for spin–orbit coupling", "program": "our DFT code", "structure_from": "r²SCAN+rVV10", "spin_orbit_shift_from": {"formation energy": "r²SCAN+rVV10+SOC in our DFT code"}, "values": {"formation energy": -3.109}, "vCPU_hours": 0.071, "longest_run": "Our DFT code, r²SCAN+rVV10+SOC single point with band energies (20 atoms, 24 k-points, bands at 12 k-points): 16 s on 16 vCPUs (AMD EPYC)", "notes_on_the_results": {"notes": ["Its formation energy is from fcc Sr (space group Fm-3m, ferromagnetic in r²SCAN+rVV10, unlike the real metal; the moments lower it by about 8 meV per atom), fcc Ca (space group Fm-3m), bcc W (space group Im-3m) and O₂ molecules."]}}, {"method": "r²SCAN, corrected for spin–orbit coupling", "program": "our DFT code", "structure_from": "r²SCAN", "spin_orbit_shift_from": {"formation energy": "r²SCAN+SOC in our DFT code"}, "values": {"formation energy": -3.053}, "vCPU_hours": 0.026, "longest_run": "Our DFT code, r²SCAN+SOC single point with band energies (20 atoms, 24 k-points, bands at 12 k-points): 23 s on 4 vCPUs (Intel Xeon 6975P-C)"}], "functionals with a Hubbard U": [{"method": "PBE+U", "program": "our DFT code", "is_fitted_to_such_measurements": true, "notes": ["The reference energies of O₂, F₂, Cl₂ and each metal with a U, and most values of U, were fitted to measured formation enthalpies, which may have included this crystal's."], "values": {"formation energy": -2.978}, "volume_above_measured_percent": 2.8, "vCPU_hours": 0.23, "longest_run": "Our DFT code, PBE+U single point with band energies (20 atoms, 150 k-points, bands at 97 k-points): 25 s on 16 vCPUs (AMD EPYC)"}], "hybrid functionals": [{"method": "B3LYP", "program": "our DFT code", "values": {"formation energy": -3.05}, "volume_above_measured_percent": 2.7, "vCPU_hours": 0.85, "longest_run": "Our DFT code, B3LYP relaxation (20 atoms, 12 k-points, 5 steps): 80 s on 16 vCPUs (Intel Xeon)"}, {"method": "HSE06", "program": "our DFT code", "values": {"formation energy": -2.842}, "volume_above_measured_percent": 0.0, "vCPU_hours": 0.67, "longest_run": "Our DFT code, HSE06 single point with band energies (20 atoms, 24 k-points, bands at 5 k-points): 62 s on 16 vCPUs (AMD EPYC)", "notes_on_the_results": {"notes": ["Its formation energy is from fcc Sr (space group Fm-3m, ferromagnetic in the lowest state that our search found in HSE06, unlike the real metal; the moments lower it by about 5 meV per atom), fcc Ca (space group Fm-3m), bcc W (space group Im-3m) and O₂ molecules."]}}, {"method": "HSE06", "program": "VASP 6.6.1", "values": {"formation energy": -2.848}, "volume_above_measured_percent": -0.1}, {"method": "HSE06+D3", "program": "our DFT code", "values": {"formation energy": -2.946}, "volume_above_measured_percent": -2.8, "vCPU_hours": 0.7, "longest_run": "Our DFT code, HSE06 single point with band energies (20 atoms, 24 k-points, bands at 5 k-points): 33 s on 16 vCPUs (AMD EPYC)", "notes_on_the_results": {"notes": ["Its formation energy is from fcc Sr (space group Fm-3m, ferromagnetic in the lowest state that our search found in HSE06+D3, unlike the real metal; the moments lower it by about 5 meV per atom), fcc Ca (space group Fm-3m), bcc W (space group Im-3m) and O₂ molecules."]}}, {"method": "HSEsol", "program": "our DFT code", "values": {"formation energy": -2.933}, "volume_above_measured_percent": -2.6, "vCPU_hours": 0.88, "longest_run": "Our DFT code, HSEsol relaxation (20 atoms, 12 k-points, 6 steps): 97 s on 16 vCPUs (AMD EPYC)", "notes_on_the_results": {"notes": ["Its formation energy is from fcc Sr (space group Fm-3m, ferromagnetic in the lowest state that our search found in HSEsol, unlike the real metal), fcc Ca (space group Fm-3m), bcc W (space group Im-3m) and O₂ molecules."]}}, {"method": "PBE0", "program": "our DFT code", "values": {"formation energy": -2.863}, "volume_above_measured_percent": 0.0, "vCPU_hours": 0.44, "longest_run": "Our DFT code, r²SCAN single point (20 atoms, 150 k-points): 31 s on 4 vCPUs (Intel Xeon Platinum 8488C)"}, {"method": "r²SCAN0", "program": "our DFT code", "values": {"formation energy": -3.027}, "volume_above_measured_percent": -1.2, "vCPU_hours": 0.44, "longest_run": "Our DFT code, r²SCAN single point (20 atoms, 150 k-points): 31 s on 4 vCPUs (Intel Xeon Platinum 8488C)", "notes_on_the_results": {"notes": ["Its formation energy is from fcc Sr (space group Fm-3m, ferromagnetic in the lowest state that our search found in r²SCAN0, unlike the real metal), fcc Ca (space group Fm-3m), bcc W (space group Im-3m) and O₂ molecules."]}}, {"method": "r²SCANh", "program": "our DFT code", "values": {"formation energy": -3.045}, "volume_above_measured_percent": -0.4, "vCPU_hours": 0.55, "longest_run": "Our DFT code, r²SCANh relaxation (20 atoms, 12 k-points, 4 steps): 44 s on 16 vCPUs (AMD EPYC)", "notes_on_the_results": {"notes": ["Its formation energy is from fcc Sr (space group Fm-3m, ferromagnetic in the lowest state that our search found in r²SCANh, unlike the real metal; the moments lower it by about 15 meV per atom), fcc Ca (space group Fm-3m), bcc W (space group Im-3m) and O₂ molecules."]}}, {"method": "HSE06, corrected for spin–orbit coupling", "program": "our DFT code", "structure_from": "HSE06", "spin_orbit_shift_from": {"formation energy": "r²SCAN+SOC in our DFT code"}, "values": {"formation energy": -2.837}, "vCPU_hours": 0.57, "longest_run": "Our DFT code, HSE06+SOC single point with band energies (20 atoms, 18 k-points, bands at 2 k-points): 60 s on 32 vCPUs (AMD EPYC)", "notes_on_the_results": {"notes": ["Its formation energy is from fcc Sr (space group Fm-3m, ferromagnetic in the lowest state that our search found in HSE06, unlike the real metal; the moments lower it by about 5 meV per atom), fcc Ca (space group Fm-3m), bcc W (space group Im-3m) and O₂ molecules."]}}]}, "without_a_value": [{"methods": ["AM05 in VASP"], "why": "It ran, and gave no value of this that we count. Its report says: Elemental O couldn't be calculated in AM05, so there is no formation energy."}, {"methods": ["r²SCAN-L in VASP"], "why": "Our set-up doesn't run it."}, {"methods": ["OFR2 in VASP"], "why": "Our set-up doesn't run it."}], "notes_on_the_results": {"notes_on_several_methods": [{"methods": ["r²SCAN", "r²SCAN, corrected for spin–orbit coupling"], "note": "Its formation energy is from fcc Sr (space group Fm-3m, ferromagnetic in r²SCAN, unlike the real metal; the moments lower it by about 8 meV per atom), fcc Ca (space group Fm-3m), bcc W (space group Im-3m) and O₂ molecules."}]}}